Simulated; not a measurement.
{"formula": "V2MnSi", "space_group": "Ama2", "property": "relaxed structure and formation energy", "method": {"name": "r²SCAN", "program": "dft", "known_error": "On magnetic metals in our tests, it missed measured formation enthalpies by 0.08 eV per atom and volumes by 2% on average. Its competing phases and elements may have used any of our builds. Put on one zero, their energies agreed within 0.13 meV per atom in nine of ten, but about one magnetic run in fifty ended in another state."}, "notes": ["A learned potential took the relaxation's first steps, and DFT finished it. No distortion of lower symmetry was looked for, except any that an order of spins or orbitals brings, so the crystal may be unstable against one.", "The hull is built from a list of measured and predicted phases of these elements, in the same method. Most of those were relaxed by a learned potential and then loosely by DFT, which in a few left the potential's cell as it was.", "In our tests the cohesive energies of 22 transition metals missed by 0.4 eV per atom on average, and a compound carries its elements' errors in proportion.", "The states at the Fermi level are averaged over about 0.1 eV.", "A label such as V1 counts that element's sites, in the structure's order.", "The formation energy is relative to bcc V, antiferromagnetic δ-Mn (lower in r²SCAN than its usual form) and diamond Si.", "Our list of phases has no other structure of this formula, so none was compared.", "r²SCAN can give a metal moments that are too large, or that the real one lacks, and can choose the wrong order."], "structure": {"cell": {"a": 4.567, "b": 6.521, "c": 6.506}, "sites": [["V", "4a", 0, 0, 0], ["V", "4b", 0.25, 0.1217, 0.3753], ["Mn", "4b", 0.25, 0.3741, 0.1236], ["Si", "4b", 0.25, 0.2474, 0.748]], "relaxed_in": "r²SCAN", "before_relaxation": {"source": "a guess, made by putting other elements into another crystal's structure, and relaxing or resizing it with learned potentials", "space_group": "Ama2", "cell": {"a": 4.549, "b": 6.484, "c": 6.473}, "sites": [["V", "4a", 0, 0, 0], ["V", "4b", 0.25, 0.1205, 0.3754], ["Mn", "4b", 0.25, 0.3732, 0.1226], ["Si", "4b", 0.25, 0.2445, 0.7475]]}}, "values": {"formation_energy_eV_per_atom": -0.472, "energy_above_hull_meV_per_atom": 5, "cohesive_energy_eV_per_atom": 4.78, "band_gap_eV": 0.0, "states_at_fermi_level_per_eV_per_atom": 0.5, "unenhanced_sommerfeld_coefficient_mJ_per_K2_per_mol_of_atoms": 1.17, "density_g_per_cm3": 6.34, "volume_Å3_per_atom": 12.11, "magnetic_order": "ferrimagnetic", "kind_of_order_is_decided_in_this_method": true, "net_moment_μB_per_formula_unit": 0.54, "dimensions_of_bonding": 3, "is_polar": true, "nearest_neighbours_Å": {"V–Mn": 2.28, "V–V": 2.28, "Mn–Si": 2.55}, "neighbours": {"V1": "6 V (2 at 2.28, 2 at 2.81 and 2 at 2.84 Å, the nearest two 180° apart), 4 Si at 2.57 Å and 4 Mn (2 at 2.81 and 2 at 2.82 Å)", "V2": "4 Mn (1 at 2.28, 1 at 2.32 and 2 at 2.80 Å), 4 Si (1 at 2.56, 2 at 2.57 and 1 at 2.58 Å) and 6 V (2 at 2.78, 2 at 2.81 and 2 at 2.84 Å)", "Mn": "8 V (2 at 2.28 to 2.32 and 6 at 2.80 to 2.82 Å), 4 Si (2 at 2.55, 1 at 2.57 and 1 at 2.58 Å) and 2 Mn at 2.81 Å", "Si": "4 Mn (2 at 2.55, 1 at 2.57 and 1 at 2.58 Å) and 8 V (1 at 2.56, 6 at 2.57 and 1 at 2.58 Å) [icosahedron]"}, "shortest_distances_of_other_pairs_Å": {"Si–Si": 3.95}, "lowest_mixture_of_other_formulas": [{"formula": "V5Si3", "space_group": "I4/mcm", "share_of_atoms": 0.5, "formation_energy_eV_per_atom": -0.622, "structure_is_from": "the Materials Project"}, {"formula": "V3Mn4Si", "space_group": "R-3m", "share_of_atoms": 0.5, "formation_energy_eV_per_atom": -0.331, "structure_is_by_analogy": true}], "energy_above_that_mixture_meV_per_atom": 5}, "notes_on_the_results": {"notes": ["The relaxed crystal is itself among the listed phases, one built by analogy with a form of V₂FeSi."]}, "run_times": {"relaxation_and_ground_state": ["The learned potential PET-OMat, first guess at the structure, which DFT may not use (8 atoms): 8 s on 4 vCPUs (AMD EPYC).", "r²SCAN single point, 2 runs (8 atoms, spin-polarised): 33 s (96 k-points) and 59 s (288 k-points, light settings) on 4 vCPUs (AMD EPYC).", "r²SCAN relaxation, 2 runs (8 atoms, spin-polarised): 18 s (384 k-points, 6 steps) and 19 s (320 k-points, 8 steps) on 16 vCPUs (AMD EPYC).", "r²SCAN single point, 10 runs (8 atoms, light settings): from 8 s (320 k-points) to 28 s (320 k-points, spin-polarised) on 4 vCPUs (AMD EPYC), summing to 2.8 min.", "r²SCAN single point, 11 runs (spin-polarised): from 9 s to 27 s (both of those: 16 atoms, 160 k-points, light settings) on 16 vCPUs (AMD EPYC), summing to 2.8 min.", "r²SCAN single point with band energies (8 atoms, 896 k-points, bands at 329 k-points, spin-polarised): 26 s on 16 vCPUs (AMD EPYC).", "Together these used 79 vCPU-minutes."]}}